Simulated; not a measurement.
{"formula": "Cs2SO4", "space_group": "Pnma", "property": "the electronic and static permittivities, Born charges and optical vibrations at Γ", "method": {"name": "the dielectric response, starting from the crystal as relaxed in revPBE+D3", "program": "our DFT code", "run_in": "revPBE+D3", "as_run": ["Our DFT code calculated the response to a field and the vibrations at Γ by perturbation theory in revPBE+D3, for the relaxed crystal."], "by_quantity": ["birefringence: revPBE+D3, of the electrons alone, at long wavelengths; in size", "refractive index: revPBE+D3, of the electrons alone, at long wavelengths"], "in_general": "Perturbation theory gives the electronic permittivity and, except in most magnets, the Born charges. Where it can't take the ground state's functional, another stands in. Harmonic vibrations give the ions' part. Against measurements, r²SCAN's electronic permittivity was typically 5% off (HSE06's 2%), at worst 31% high or 66% low, and the top frequency 3%. Across 120 crystals, r²SCAN's static permittivity was typically 4% off below 20, and 21% above. Our DFT code gives the electrons' response and force constants. A repeat uses VASP. Our own scripts take slopes where runs give only forces or Berry phases, impose symmetry and sum rules, find the modes, and apply Gonze and Lee's formulas."}, "notes": ["Our DFT code calculated the response to a field and the vibrations at Γ by perturbation theory in revPBE+D3, for the relaxed crystal."], "values": {"electronic_permittivity": 2.47, "static_permittivity": 7.7, "refractive_index": 1.57, "birefringence": 0.008, "lowest_optical_vibration_at_Γ_in_cm⁻¹": 35, "highest_vibration_at_Γ_without_the_longitudinal_shift_in_cm⁻¹": 1083, "highest_vibration_at_Γ_with_the_longitudinal_shift_in_cm⁻¹": 1099}, "structure": {"cell": {"a": 8.426, "b": 6.352, "c": 11.164}, "sites": [["Cs", "4c", 0.0088, 0.25, 0.198], ["Cs", "4c", 0.3264, 0.25, 0.9104], ["S", "4c", 0.2611, 0.25, 0.5832], ["O", "4c", 0.2031, 0.25, 0.4552], ["O", "4c", 0.4389, 0.25, 0.5866], ["O", "8d", 0.1986, 0.0564, 0.6454]], "relaxed_in": "revPBE+D3", "starting_structure": "a measured one from the Crystallography Open Database"}, "notes_on_the_results": {"notes": ["Electronic permittivity ε∞, with the ions held: 2.45 along a, 2.48 along b and 2.47 along c, with a mean of 2.47. Well below the gap and above the vibrations, the mean gives a refractive index of 1.570, and the birefringence is 0.008.", "Born charges in e, as means over directions: Cs1 +1.40, Cs2 +1.35, S +3.17, O1 −1.50 (principal values −2.27, −1.14 and −1.09), O2 −1.43 (principal values −2.22, −1.06 and −1.01), O3 −1.50 (principal values −2.33, −1.10 and −1.07).", "Static permittivity, with the ions free and the cell held: 7.39 along a, 8.09 along b and 7.50 along c, with a mean of 7.66. Of the 5.20 that the ions add to the mean, 1.24 comes from the vibration at 92 cm⁻¹ (kinetic energy 53% O, 27% Cs and 21% S), 0.90 from that at 86 cm⁻¹ (64% O, 22% Cs and 13% S) and 0.68 from that at 74 cm⁻¹ (71% O and 21% Cs). The lowest vibration that adds 0.1 or more is at 51 cm⁻¹ (98% Cs), and adds 0.11. The polar vibrations' mean frequency, weighted by what each adds and taken over inverse squares, is 87 cm⁻¹.", "Optical vibrations at Γ, without the longitudinal shift, run from 35 to 1083 cm⁻¹, and number 81. The lowest one's kinetic energy is 77% Cs and 19% O, and the highest one's 54% O and 46% S. With the field that a long polar wave brings, the highest frequency in any direction is 1099 cm⁻¹."]}, "run_times": {"this_calculation": ["Our DFT code, revPBE+D3 DFPT Γ-point phonons, permittivity and Born charges with their ground state (28 atoms, 18 k-points, 18-point k-mesh for the density and further k-points of its own for the field's response): 69 s on 16 vCPUs (Intel Xeon)."]}}